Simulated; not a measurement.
{"formula": "CaPb2PtO6", "space_group": "Cmmm", "property": "electric field gradients and quadrupole couplings", "method": {"name": "r²SCAN", "program": "dft", "known_error": "In our tests on 74 crystals, 83 quadrupole couplings of various elements lay typically 10% from the measured ones, and within 25% four times in five, though small ones can be far off."}, "notes": ["The gradients are for atoms at rest. Vzz is the tensor's principal value of largest size. A coupling is the size of eQVzz/h, for the isotope's tabulated quadrupole moment Q (Stone, IAEA, INDC(NDS)-0833, 2021). A site's number counts its element's sites in the structure's order.", "Spin–orbit coupling is left out, which can move the gradients at and beside Pb and Pt. In our tests it moved some heavy elements' by next to nothing, and Bi's in Bi₂Se₃ by over half.", "We haven't compared a gradient at Pb with measurement, so the known error doesn't cover it."], "caution": "Some of these results are doubtful; see the notes after them.", "structure": {"cell": {"a": 7.567, "b": 10.689, "c": 3.487}, "sites": [["Ca", "2a", 0, 0, 0], ["Pb", "4f", 0.25, 0.25, 0.5], ["Pt", "2b", 0.5, 0, 0], ["O", "4j", 0, 0.1508, 0.5], ["O", "8p", 0.1964, 0.3761, 0]], "relaxed_in": "r²SCAN", "starting_structure": "a calculated one, made by putting other elements into a structure from the Materials Project or the Crystallography Open Database and relaxing it with the learned potential PET-OMat"}, "values": {"sites": {"Ca": {"Vzz_1e21_V_per_m2": 3.53, "asymmetry": 0.4, "isotope": "43Ca", "quadrupole_coupling_size_MHz": 3.48, "highest_NQR_line_MHz": 0.734}, "Pb": {"Vzz_1e21_V_per_m2": 23.5, "asymmetry": 0.52}, "Pt": {"Vzz_1e21_V_per_m2": null}, "O1": {"Vzz_1e21_V_per_m2": -9.46, "asymmetry": 0.93, "Vzz_axis": "along c", "isotope": "17O", "quadrupole_coupling_size_MHz": 5.85, "highest_NQR_line_MHz": 1.57}, "O2": {"Vzz_1e21_V_per_m2": -8.93, "asymmetry": 0.13, "Vzz_axis": "at 80° to its shortest bond (to Pt)", "isotope": "17O", "quadrupole_coupling_size_MHz": 5.53, "highest_NQR_line_MHz": 1.65}}}, "ground_state": {"method": "r²SCAN", "program": "dft", "energy_above_hull_meV_per_atom": 43, "magnetic_order": "none"}, "notes_on_the_results": {"notes": ["In 10²¹ V/m², Vzz comes out as −6.69 (asymmetry 0.68) at Pt. That isn't given as a value, since it's what is left of large parts that cancel, on which our codes have disagreed.", "By Löwdin's projections, O1's p orbital along the axis of Vzz holds 1.82 electrons, and the two across it 1.58 each on average; O2's p orbital along the axis of Vzz holds 1.80 electrons, and the two across it 1.58 each on average. These counts move charge from anions to cations, so they compare only between sites with like neighbours, and to about 0.03 electron. In our tests such counts followed large changes of a gradient, but not always those of about 10%.", "At Ca and Pb, a coarser mesh of k-points may change the gradient by up to a quarter, or by 0.04 × 10²¹ V/m² where it is small.", "Where the asymmetry is near 1, Vzz's sign and axis say little.", "The remaining notes are on the crystal's structure and ground state.", "The ground state's bands, in r²SCAN, touch or overlap only slightly, and that functional can close a real gap."]}, "run_times": {"this_property": ["r²SCAN single point with electric field gradients, 2 runs (10 atoms): 11 s (1,248 k-points) and 32 s (2,880 k-points) on 16 vCPUs.", "r²SCAN single point (10 atoms, 660 k-points): 43 s on 4 vCPUs (Intel Xeon).", "Together these used 14 vCPU-minutes."]}}